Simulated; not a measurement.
{"series": "The residual resistivity of amorphous W–P", "what_changes": "the share of P", "about": "These values are gathered from the members' own records, and the series may have further members that aren't given here. A pair of members is compared in the methods that have both. The methods disagree on it if two put it in opposite orders, each by more than any stated margin, and it's otherwise too close to tell if one is within that margin. Signs are counted likewise. A percentage is null where the mean size is within the margin. Agreement between methods doesn't show that they're right.", "quantities": [{"quantity": "the residual resistivity, in µΩ·cm", "methods_and_checks": ["The Kubo–Greenwood formula on plane-wave DFT in VASP, with our own extrapolation from an added scattering rate η to none, in three glasses of about 140 atoms that a learned potential quenched, with their atoms at rest after relaxations by a learned potential and then PBEsol. The cells' scatter leaves a value unsure by several per cent or more, in all the methods alike, so close members' order is unsure. We haven't tested the size of the glass's cell, or the speed of its quench. This method missed its lab check on glasses. r²SCAN (or PBEsol, for one with moments) was off by a factor of 1.5 on average, where our limit for passing is 1.35, against the measured resistivities of 14 amorphous alloys of transition metals with Si, Al or N. It was too low for 12 of them, and sevenfold too low for the richest in Si. It also put two of Ti with Si in the wrong order, among three pairs that differ only in composition. All were of two elements, only one had N, and none had Cu, Ru, Rh, Ir, B, C, O or two transition metals."], "members": [{"member": "20.0 at.% P", "r²SCAN": 149.0, "PBEsol": 143.0, "LDA": 141.0}, {"member": "35.0 at.% P", "r²SCAN": 175.0, "PBEsol": 168.0, "LDA": 167.0}], "agreement": {"margin": 10.0, "all methods": {"on_each_member's_sign": {"agree": 2, "disagree": 0}, "on_each_pair's_order": {"agree": 1, "disagree": 0}}, "PBEsol against r²SCAN": {"on_each_member's_sign": {"agree": 2, "disagree": 0}, "on_each_pair's_order": {"agree": 1, "disagree": 0}, "mean_difference": -6.5, "mean_absolute_difference_as_percent_of_the_mean_size": 4.0, "mean_absolute_difference_in_changes_between_members_as_percent_of_their_mean_size": 3.8}, "LDA against r²SCAN": {"on_each_member's_sign": {"agree": 2, "disagree": 0}, "on_each_pair's_order": {"agree": 1, "disagree": 0}, "mean_difference": -8.0, "mean_absolute_difference_as_percent_of_the_mean_size": 4.9, "mean_absolute_difference_in_changes_between_members_as_percent_of_their_mean_size": 0.0}}}]}